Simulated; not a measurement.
{"film": "amorphous In–Ga–Zn oxide (In:Ga:Zn = 10:1:1)", "defect": "an oxygen vacancy", "method": "Plane-wave PAW DFT in VASP 6.6.1, with the potentials In_d, Ga_d_GW, Zn, O and H, at 450 eV, in a periodic amorphous cell of about 72 metal atoms, made self-consistent at the one k-point (¼, ¼, ¼). Each run begins with a rough one in PBEsol, which in a charged cell gives a BRMIX warning, as it starts from neutral atoms. Every run is a single point at a structure that r²SCAN relaxed in our DFT code, in a cell that a learned potential had quenched. A defect's structure is a minimum from a search about one site. It needn't be the lowest there, nor its charge the stable one. The cell has one defect for about 100 O, and a uniform background cancels any charge. Its O are matched to the perfect film's by the least movement, which also names any vacant site, and a distance from the defect is from the nearest of that site and its H. r²SCAN and LAK are meta-GGAs, and HSE06 is a screened hybrid. A shift is a core electron's binding energy, as XPS sees it, less its element's mean in the perfect cell. An initial-state shift has no hole, and is that of the depth of r²SCAN's 1s level, for the metals too. A shift with the hole comes from the cost in total energy of taking an electron from one atom's O 1s, In 3d, Ga 2p or Zn 2p shell and out of the cell, while the valence electrons relax, without spin, and the atoms and the other core electrons are held. That cost less the 1s level's depth is set against its mean over eight O, or two atoms of that metal, drawn at random from the perfect cell, and the difference is added to the initial-state shift. A defect's cell is aligned with the perfect one on the levels of the half of the atoms that lie furthest from the defect. The atoms described are any hydroxyl's O, the nearest metal to any H on metal and, where electrons are trapped, the nearby metal or pair of metals whose spheres gain most s electrons in r²SCAN. Beside an H, those must also match the metals that hold the electrons in our DFT code. If that leaves no O or no metal, the most changed one is added, which is that within 4 Å whose 1s level the defect moves most, up or down. In, Ga and Zn count as bonded to O within 2.65, 2.35 and 2.5 Å, and to H within 2.45, 2.2 and 2.25, and H to O within 1.3.", "film's_making": "The film is modelled by 7 cubic, periodic and stoichiometric cells of 177 atoms, with no surface and no hydrogen of their own. A learned potential cooled each from a melt, at 30 K/ps from 1,900 to 700 K, at no pressure. Most compositions were cooled more slowly, but those like this one then tend to crystallise. 1 more of this film's cells was dropped for beginning to crystallise. r²SCAN relaxed the cells to zero pressure, though a cube keeps a shear stress of about 1 GPa, and aged them: it put a vacancy (neutral, and +2) or a proton at each O, or a hydride beside each metal atom, relaxed, undid that and relaxed again, and kept any form that was over 0.04 eV lower with no O–O or metal–metal bond. A wider search can still find lower ones. A sputtered or ALD film isn't made so, and its structure may differ.", "known_errors": "An initial-state shift can have the wrong sign beside a defect: in our first 450 or so defects, r²SCAN's hole added 0.4 to 1.0 eV at a hydroxyl, and took 0.3 to 1.0 eV from a metal with trapped electrons, 0.2 ± 0.1 from a hydride's metal and 0.1 ± 0.2 from an O beside a vacancy. Beside a charged defect that was alone, with no free carriers, the shifts would be roughly 0.2 eV higher for each positive charge and lower for each negative one, which can be 100% of them, and that isn't added. The few drawn atoms leave the zero of the shifts with a hole unsure by about 0.04 eV, or 8% of a shift of 0.5 eV. In five defects' cells, a cutoff of 600 eV or four k-points moved r²SCAN's shifts by at most 0.01 eV, or 2% of their mean size. Between gases, such shifts were within about 5% of those of PySCF with all electrons, though each metal had only two or three gases. No larger cell was tried, and no second code has repeated a film.", "lab_check": "Against hydroxyls' measured O 1s shifts in eight crystalline hydroxides and oxyhydroxides, r²SCAN's were 14% (0.16 eV) off on average, mostly too small, which passes our bar of 25%. LAK's and HSE06's were 12% off. In amorphous InGaZnO₄, ZnGa₂O₄ and ZnAl₂O₄, seven separations of O 1s from a metal's line, less the same in that metal's own oxide, were 92% (0.23 eV) off in r²SCAN, which misses that bar, though the sources themselves scatter by 0.1 to 0.3 eV. The shifts of metal–metal bonds in GaSe and InSe had the right sign and were 33% too small, but are too few for a test. No shift at a vacancy or a hydride was checked.", "series": "XPS shifts: oxygen vacancies in amorphous In–Ga–Zn oxide (In:Ga:Zn = 10:1:1)", "cell": {"name": "cell 1, site 161", "atoms_with_no_defect": "In60 Ga6 Zn6 O105", "side_Å": 13.34, "film's_density_g/cm³": 6.57}, "charge": "+2", "metals_about_the_vacant_site_in_the_perfect_film": "In4", "atoms_within_4_Å_of_the_defect_or_described_below,_by_their_numbers_in_this_cell,_xyz_in_Å": "the vacant site: 0.00 0.00 0.00; In 7: 1.10 1.11 1.60; O 157: -0.89 -0.18 -2.06; O 160: -1.34 0.64 1.97; O 134: 0.20 2.49 0.25; In 27: -1.27 -1.42 1.63; O 173: -0.01 -2.56 0.11; In 32: -0.98 1.81 -1.53; In 35: 0.49 -1.80 -1.87; O 164: 2.55 -0.44 1.47; O 113: -2.74 -1.84 0.23; O 114: 2.03 -0.61 -2.54; O 172: 0.75 2.43 -2.69; In 4: -3.13 1.56 1.26; O 109: -2.80 2.39 -0.72; In 52: 2.58 1.40 -2.55; O 110: 0.71 1.36 3.61; O 72: -0.16 -2.54 2.99", "atoms": [{"line": "O 1s of atom 160", "is": "the most changed O within 4 Å", "neighbours_(and_how_many_O_each_metal_has)": "In at 2.09 Å (5 O), In at 2.15 Å (5 O), In at 2.31 Å (5 O), In at 2.51 Å (5 O)", "from_the_defect_Å": 2.47, "in_the_perfect_film": "In at 2.06 Å (5 O), In at 2.10 Å (6 O), In at 2.11 Å (5 O)", "moved_from_there_Å": 0.37, "initial-state_shift_in_r²SCAN_eV": 0.72, "of_which_the_change_from_the_perfect_film_eV": 0.98, "shift_with_the_hole_eV": {"r²SCAN": 0.52, "LAK": 0.54, "HSE06": 0.55}}, {"line": "In 3d of atom 7", "is": "the most changed metal within 4 Å", "neighbours": "O at 2.06, 2.12, 2.13, 2.17 and 2.51 Å; nearest metal In at 3.12 Å", "from_the_defect_Å": 2.24, "in_the_perfect_film": "O at 2.08, 2.13, 2.19, 2.20 and 2.21 Å; nearest metal In at 3.10 Å", "moved_from_there_Å": 0.2, "initial-state_shift_in_r²SCAN_eV": 0.64, "of_which_the_change_from_the_perfect_film_eV": 0.46, "shift_with_the_hole_eV": {"r²SCAN": 0.56, "LAK": 0.57, "HSE06": 0.61}}], "other_atoms_within_4_Å": {"columns": "the atom (and its neighbours), its distance from the defect in Å, its initial-state shift in r²SCAN, and the change in that from the perfect film, in eV", "rows": ["O 157 (In3, was In4) 2.26 -0.43 0.03", "O 134 (In3) 2.51 0.45 0.46", "In 27 (5 O, was 6 O) 2.51 0.26 0.27", "O 173 (In4) 2.56 0.51 0.48", "In 32 (5 O) 2.56 0.13 0.06", "In 35 (5 O) 2.64 0.33 0.09", "O 164 (In3) 2.98 0.06 0.44", "O 113 (In4) 3.30 -0.25 0.08", "O 114 (In3) 3.31 -0.04 -0.02", "O 172 (In4) 3.70 0.59 0.18", "In 4 (5 O) 3.72 0.47 0.36", "O 109 (In4) 3.75 0.21 0.08", "In 52 (5 O) 3.89 0.00 -0.04", "O 110 (In2Ga) 3.92 0.07 0.24", "O 72 (In3Zn) 3.93 0.07 0.15"]}, "initial-state_shifts_in_r²SCAN_of_the_cell's_104_O": {"mean_change_from_the_perfect_film_of_the_11_within_4_Å_eV": 0.28, "greatest_eV": {"here": 0.91, "at_the_same_sites_in_the_perfect_film": 0.82}, "number_over_+0.8_eV": {"here": 1, "at_the_same_sites_in_the_perfect_film": 1}}, "rough_addition_to_the_shifts_beside_the_defect_if_it_were_alone,_with_no_background_or_free_carriers,_as_a_point_charge_in_the_film's_calculated_static_permittivity_eV": 0.34, "mean_seconds_for_one_hole_on_16_vCPUs,_with_the_last_two_starting_from_r²SCAN's_orbitals": {"the start in PBEsol": 219, "r²SCAN": 362, "LAK": 460, "HSE06": 2248}, "run_times": ["r²SCAN ground state, with core levels and field gradients, in VASP, 2 runs (176 to 177 atoms): 673 to 693 s each on 16 vCPUs (AMD EPYC).", "single points with a core hole in r²SCAN, then LAK, then HSE06, in VASP, 2 runs (176 atoms): 2,332 to 4,251 s each on 16 vCPUs (AMD EPYC).", "LAK ground state, with core levels and field gradients, in VASP (176 atoms): 1,068 s on 16 vCPUs (AMD EPYC).", "HSE06 ground state, with core levels and field gradients, in VASP (176 atoms): 7,725 s on 16 vCPUs (Intel Xeon)."]}